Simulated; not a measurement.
{"formula": "La2MnPd3Sn4", "space_group": "P-4m2", "property": "Mössbauer parameters", "of": {"nucleus": "119Sn"}, "method": {"name": "r²SCAN", "program": "dft", "known_error": "In our tests its isomer shifts missed 27 measured ones by 0.12 mm/s on average, and its splittings were typically a quarter off, and too large for tin(II)."}, "notes": ["The parameters are for atoms at rest. Velocities are for the γ ray of 23.87 keV. The splitting has the sign of eQVzz, for the excited level's tabulated quadrupole moment Q of −132 mb (Stone, IAEA, INDC(NDS)-0833, 2021). A site's number counts its element's sites in the structure's order.", "The hyperfine field rests on the calculated magnetic order, leaves out its orbital and dipolar parts, and isn't given as a value. At Sb in Pd₂MnSb it was 15% too large (Phys. Rev. C 13, OSTI 7362589).", "The isomer shift is against CaSnO₃ or SnO₂, from the density at the nucleus by a straight line that is fitted to the measured shifts of 27 sites. How well it ranks similar crystals hasn't been tested.", "Spin–orbit coupling is left out, which can move the gradients at and beside Sn. In our tests it moved some heavy elements' by next to nothing, and Bi's in Bi₂Se₃ by over half.", "The gradients are those of the magnetic state, whose order, uneven filling of the orbitals or slight distortion can give a site a gradient or an asymmetry that the structure's symmetry forbids.", "The remaining notes are on the crystal's structure and ground state.", "r²SCAN can give a metal moments that are too large, or that the real one lacks, and can choose the wrong order."], "values": {"sites": {"Sn1": {"isomer_shift_mm_per_s": 1.78, "quadrupole_splitting_mm_per_s": 1.11, "Vzz_1e21_V_per_m2": -13.4, "asymmetry": 0, "Vzz_axis": "along c", "contact_hyperfine_field_T": null}, "Sn2": {"isomer_shift_mm_per_s": 1.76, "quadrupole_splitting_mm_per_s": 1.22, "Vzz_1e21_V_per_m2": -14.8, "asymmetry": 0, "Vzz_axis": "along c", "contact_hyperfine_field_T": null}, "Sn3": {"isomer_shift_mm_per_s": 1.71, "quadrupole_splitting_mm_per_s": 0.47, "Vzz_1e21_V_per_m2": -5.63, "asymmetry": 0.07, "Vzz_axis": "at right angles to c", "contact_hyperfine_field_T": null}}, "mean_isomer_shift_mm_per_s": 1.74}, "structure": {"cell": {"a": 4.532, "c": 11.19}, "sites": [["La", "2g", 0, 0.5, 0.2479], ["Mn", "1a", 0, 0, 0], ["Pd", "1b", 0.5, 0.5, 0], ["Pd", "2g", 0, 0.5, 0.6294], ["Sn", "1c", 0.5, 0.5, 0.5], ["Sn", "1d", 0, 0, 0.5], ["Sn", "2g", 0, 0.5, 0.8651]], "relaxed_in": "r²SCAN", "starting_structure": "a calculated one from the Alexandria database"}, "ground_state": {"method": "r²SCAN", "program": "dft", "energy_above_hull_meV_per_atom": 11, "magnetic_order": "antiferromagnetic"}, "notes_on_the_results": {"notes": ["At Sn1 the calculation gives a contact hyperfine field of zero.", "At Sn2 the calculation gives a contact hyperfine field of zero.", "At Sn3 the calculation gives a contact hyperfine field of size 11.4 T.", "By Löwdin's projections, Sn1's valence shell holds 1.38 s and 2.79 p electrons, of which the p orbital along the axis of Vzz holds 1.08 electrons, and the two across it 0.86 each on average; Sn2's valence shell holds 1.37 s and 2.79 p electrons, of which the p orbital along the axis of Vzz holds 1.08 electrons, and the two across it 0.85 each on average; Sn3's valence shell holds 1.42 s and 3.22 p electrons, of which the p orbital along the axis of Vzz holds 1.13 electrons, and the two across it 1.04 each on average. These counts move charge from anions to cations, so they compare only between sites with like neighbours, and to about 0.03 electron. In our tests such counts followed large changes of a gradient, but not always those of about 10%. In a few test crystals an s electron was worth about +3.6 mm/s of shift, and a p electron −0.4."]}, "run_times": {"this_property": ["r²SCAN single point with electric field gradients, 2 runs (20 atoms, spin-polarised): 73 s (256 k-points) and 2.6 min (392 k-points) on 16 vCPUs (AMD EPYC).", "r²SCAN single point (20 atoms, 256 k-points, spin-polarised): 87 s on 16 vCPUs (AMD EPYC).", "Together these used 84 vCPU-minutes."]}}